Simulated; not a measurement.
{"material": "amorphous In₅₂Zn₄₈ oxide", "family": "amorphous oxide semiconductors", "design": {"base": "In", "second": "Zn", "second_percent": 48, "third": null, "third_percent": 0, "fourth": null, "fourth_percent": 0}, "nominal_atomic_percent": {"In": 23.01, "O": 55.75, "Zn": 21.24}, "method": "One cell of this glass, which learned potentials quenched from the melt and DFT then relaxed. One cell's values scatter about the glass's. Springs kept the hot anions from pairing. So fast a quench leaves more disorder than a real glass has, and the composition may really crystallise or unmix. VASP then calculated the cells in r²SCAN+rVV10 at one k-point, without spin. A cell counts as relaxed if no force is over 0.15 eV/Å. A learned potential proposes how the ions follow a strain or a field, and directions in which it slides are pinned. That can leave one cell's modulus a fifth too high. The moduli are Voigt's averages, an upper bound. Neighbours are counted within 1.32 times the cation's usual distance to its three nearest anions, and their means are over the cations. The mean bond length averages each kind of bond's median. The formation energy is from the elements' crystals and molecules, whose runs had their own cutoff and k-meshes, with no correction. The electrons' responses are plain r²SCAN's. ε∞ is from our DFT code, by perturbation theory on a 3×3×3 mesh, with the cells as VASP had relaxed them. The ions' part of κ is VASP's, with Born charges from a finite field at one k-point. The spectrum is VASP's, of independent electrons on a 3×3×3 mesh, with the empty bands raised by HSE06's shift. Tauc's line is fitted where α is 30,000 to 200,000 per cm, and no gap is given where it ends well below the cells' lowest transitions. The index is at 633 nm, from our DFT code's ε∞, with that spectrum's dispersion.", "check_against_measurements": {"summary": "Against measurements on dense films and bulk glasses of oxides and oxynitrides, this method's mean error, and its root-mean-square error in a change, were: density 1% low and 5% (45 cases); Young's modulus 18% low and 21% (29 cases); index 1% high and 3% (34 cases); dielectric constant κ 3% low and 37% (76 cases); Tauc gap 13% low and 23% (31 cases, and 1 with no value). Over amorphous materials of all sorts, they were 1% high and 2% for 50 bond lengths, and 1% high and 13% for 53 coordination numbers. No formation energy or thermal conductivity was compared. Those cases had ε∞ from VASP's finite field at one k-point, so the index and κ with our DFT code's ε∞ haven't been compared with measurements.", "properties": {"density": {"bar": "met", "least_change_taken_as_resolved": "12%"}, "Young's modulus": {"bar": "missed, with an error in a change of 21% (23% among films), against a bar of 11% and 64% for predicting no change", "least_change_taken_as_resolved": "26%"}, "refractive index": {"bar": "missed, with an error in a change of 4.1% among films, against a bar of 3.5% and 19% for predicting no change", "least_change_taken_as_resolved": "7%"}, "dielectric constant κ": {"bar": "missed, with an error in a change of 37% (45% among films), against a bar of 15% and 90% for predicting no change", "least_change_taken_as_resolved": "57%"}, "mean bond length": {"bar": "missed, with an error in a change of 2.7% among films, against a bar of 2% and 22% for predicting no change", "least_change_taken_as_resolved": "4%"}, "mean coordination number": {"bar": "missed, with an error in a change of 13% (15% among films), against a bar of 10% and 69% for predicting no change", "least_change_taken_as_resolved": "17%"}}}, "atoms_in_the_cell": {"In": 22, "O": 54, "Zn": 21}, "density_g_per_cm3": 6.269, "youngs_modulus_gpa": 100.461, "mean_coordination": 5.0, "mean_bond_length_angstrom": 2.094, "formation_energy_ev_per_atom": -1.672, "static_dielectric_constant": 14.638, "refractive_index": 2.221, "bulk_modulus_gpa": 105.252, "shear_modulus_gpa": 37.46, "electronic_dielectric_constant": 4.48, "hse06_gap_between_levels_at_gamma_ev": 1.99, "failures": [], "structure_from_the_learned_potential": {"cubic_cell_side_angstrom": 10.83, "positions_angstrom": {"In": [[7.146, 9.041, 10.337], [1.983, 0.437, 10.375], [10.155, 0.063, 7.957], [3.808, 1.972, 1.752], [9.496, 5.552, 0.575], [3.369, 2.31, 5.174], [5.519, 10.233, 6.297], [3.11, 10.294, 3.739], [0.225, 7.495, 2.962], [0.727, 3.049, 7.554], [8.251, 2.784, 9.369], [4.98, 0.544, 9.244], [1.758, 6.374, 9.947], [10.024, 8.529, 10.263], [0.083, 10.606, 4.442], [3.044, 5.301, 7.211], [5.905, 7.227, 3.571], [4.808, 9.308, 1.381], [6.47, 2.091, 3.94], [6.135, 5.361, 6.386], [2.837, 7.551, 4.862], [2.448, 10.592, 7.135]], "O": [[5.88, 2.575, 1.884], [8.782, 9.659, 0.774], [2.979, 3.408, 3.1], [8.68, 1.924, 0.381], [5.109, 5.657, 2.403], [5.123, 7.926, 10.673], [1.944, 0.705, 5.081], [9.538, 8.89, 3.843], [1.702, 2.124, 0.741], [5.861, 9.585, 8.337], [8.286, 3.076, 4.258], [7.467, 0.373, 3.097], [7.126, 9.023, 5.596], [10.312, 4.192, 6.354], [3.656, 9.332, 5.836], [10.718, 0.774, 2.567], [0.114, 7.156, 0.903], [5.929, 4.918, 10.509], [1.83, 6.137, 3.566], [3.332, 6.791, 8.649], [8.697, 9.5, 8.708], [9.593, 0.633, 5.795], [4.234, 1.065, 7.005], [1.358, 1.221, 8.267], [4.141, 8.442, 3.272], [0.111, 4.312, 1.526], [8.263, 7.247, 10.391], [0.592, 9.602, 6.853], [2.845, 5.273, 0.487], [7.224, 6.174, 4.745], [6.411, 6.869, 7.91], [5.237, 3.47, 5.056], [0.285, 7.327, 9.026], [9.606, 2.089, 8.005], [8.905, 4.769, 9.488], [6.609, 8.467, 2.106], [1.581, 6.607, 6.279], [9.992, 6.113, 4.122], [6.358, 2.095, 8.886], [7.577, 3.966, 7.122], [3.966, 2.214, 10.337], [6.727, 1.093, 5.865], [2.143, 3.742, 6.048], [1.674, 4.427, 8.859], [4.771, 4.19, 7.654], [4.442, 1.059, 3.756], [0.1, 10.47, 10.159], [4.35, 6.129, 5.336], [1.437, 8.997, 3.863], [8.042, 5.255, 1.937], [6.004, 10.705, 0.217], [3.242, 10.163, 9.174], [3.225, 10.695, 1.511], [9.223, 7.106, 6.887]], "Zn": [[2.363, 3.481, 10.376], [8.902, 2.662, 6.035], [0.101, 2.519, 1.969], [8.569, 4.844, 3.731], [5.934, 2.563, 6.952], [9.867, 0.425, 0.836], [7.153, 1.142, 1.263], [8.761, 7.45, 5.022], [6.451, 4.38, 1.527], [7.719, 8.329, 7.429], [4.216, 4.744, 3.852], [0.644, 5.24, 5.135], [0.249, 7.727, 7.151], [8.167, 9.435, 2.583], [4.768, 7.98, 8.686], [1.878, 4.806, 2.176], [9.112, 5.261, 7.481], [4.625, 6.165, 0.536], [7.176, 5.953, 9.453], [5.086, 3.583, 9.462], [8.04, 10.677, 4.977]]}}, "structure_relaxed_by_dft": {"cubic_cell_side_angstrom": 10.805, "positions_angstrom": {"In": [[7.12, 9.016, 10.301], [1.983, 0.446, 10.348], [10.121, 0.062, 7.936], [3.801, 1.967, 1.743], [9.478, 5.547, 0.572], [3.356, 2.317, 5.154], [5.5, 10.216, 6.271], [3.098, 10.274, 3.721], [0.241, 7.465, 2.95], [0.716, 3.044, 7.542], [8.223, 2.805, 9.349], [4.965, 0.537, 9.225], [1.736, 6.364, 9.939], [10.001, 8.512, 10.228], [0.085, 10.569, 4.449], [3.031, 5.293, 7.211], [5.903, 7.214, 3.58], [4.808, 9.289, 1.393], [6.453, 2.084, 3.929], [6.124, 5.336, 6.375], [2.841, 7.538, 4.855], [2.439, 10.574, 7.117]], "O": [[5.866, 2.567, 1.878], [8.753, 9.653, 0.749], [2.969, 3.386, 3.095], [8.679, 1.949, 0.385], [5.106, 5.651, 2.397], [5.11, 7.917, 10.644], [1.936, 0.713, 5.072], [9.527, 8.868, 3.833], [1.674, 2.116, 0.754], [5.856, 9.566, 8.307], [8.269, 3.053, 4.248], [7.432, 0.364, 3.086], [7.083, 8.984, 5.552], [10.275, 4.173, 6.329], [3.643, 9.312, 5.831], [10.672, 0.769, 2.578], [0.154, 7.149, 0.885], [5.941, 4.888, 10.491], [1.859, 6.127, 3.556], [3.306, 6.785, 8.643], [8.67, 9.48, 8.672], [9.568, 0.629, 5.79], [4.223, 1.074, 6.994], [1.356, 1.218, 8.25], [4.137, 8.427, 3.268], [0.108, 4.319, 1.54], [8.248, 7.228, 10.39], [0.585, 9.589, 6.813], [2.849, 5.258, 0.48], [7.22, 6.141, 4.739], [6.385, 6.85, 7.888], [5.229, 3.47, 5.043], [0.258, 7.285, 8.987], [9.584, 2.081, 8.007], [8.917, 4.772, 9.463], [6.604, 8.436, 2.101], [1.583, 6.589, 6.261], [9.993, 6.089, 4.107], [6.343, 2.077, 8.879], [7.56, 3.953, 7.135], [3.939, 2.195, 10.318], [6.717, 1.088, 5.853], [2.127, 3.744, 6.028], [1.653, 4.425, 8.843], [4.748, 4.184, 7.646], [4.44, 1.05, 3.753], [0.108, 10.436, 10.124], [4.359, 6.129, 5.333], [1.436, 8.973, 3.852], [8.037, 5.26, 1.949], [5.984, 10.684, 0.219], [3.23, 10.127, 9.143], [3.211, 10.666, 1.5], [9.196, 7.101, 6.859]], "Zn": [[2.327, 3.474, 10.364], [8.87, 2.639, 6.035], [0.072, 2.52, 1.98], [8.563, 4.823, 3.74], [5.908, 2.545, 6.95], [9.855, 0.431, 0.822], [7.151, 1.139, 1.246], [8.747, 7.425, 4.997], [6.451, 4.371, 1.538], [7.683, 8.31, 7.4], [4.192, 4.749, 3.841], [0.664, 5.199, 5.119], [0.251, 7.711, 7.117], [8.164, 9.412, 2.565], [4.73, 7.984, 8.661], [1.887, 4.796, 2.168], [9.107, 5.265, 7.465], [4.631, 6.147, 0.525], [7.164, 5.943, 9.424], [5.063, 3.569, 9.45], [8.023, 10.639, 4.957]]}}, "run_times": ["melt and quench on the learned potential PET-MAD-S 1.6, 6 runs (97 to 104 atoms): 8,099 to 9,887 s each on 4 vCPUs (AMD EPYC).", "r²SCAN response to a field in our DFT code, 4 runs (97 to 104 atoms): 29 to 34 s each on one H100."]}